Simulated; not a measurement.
{"formula": "MgReF6", "space_group": "R-3", "property": "orbital make-up of the electronic states", "method": {"name": "r²SCAN, with Löwdin's projections of the states", "program": "our DFT code", "known_error": "In our tests on 61 crystals, our DFT code and VASP agreed within 0.05 eV on a centre and 1 point on a share nine times in ten, but another choice of orbitals often changes a share by 10 to 60% of itself, and typically moves a centre by 0.1 eV, or by 0.3 for an early metal's d and 0.7 for a metal's p."}, "notes": ["Our DFT code projects the states on free atoms' orbitals, made orthogonal by Löwdin's method, and our own script averages over energy, so counts and shares are approximate.", "A shell's centre is the mean energy of the middle 80% of its filled states, over all its element's atoms, and its marks are the means around their 10% and 90% points. Its count includes its share of the bonds, so a formally empty shell has one too.", "What a shell has below the lowest energy that is counted, as in the 2s bands of N, O and F, is left out, so its count can be short.", "Energies are from the valence-band top, and states are counted down to −12 eV. A shell may have gaps between its marks, so its centre is a mean and needn't be a level. Weight in a distant band can pull a mark far out, and the centre too.", "The shares of the highest filled and the lowest empty state are means over any states that are degenerate with them. Those within 0.3 eV can differ, since a flatter band nearby can outweigh that state.", "The rest of the states lies in shells that aren't named, such as most elements' outer s, or in no orbital, as between the atoms. Most metals' empty p shells aren't projected on, so their neighbours' counts and shares take in part of that weight.", "These states are calculated without spin–orbit coupling, which would split Re 5d.", "The remaining notes are on the crystal's structure and ground state.", "With spin–orbit coupling a gap in r²SCAN is usually too narrow, so it needn't be nearer the real one than the gap without.", "The magnetic orders were compared without spin–orbit coupling, which is strong on Re, and can change which is lowest.", "r²SCAN can choose the wrong magnetic order, or give one to a crystal that really has none."], "caution": "The crystal's structure or ground state is in some doubt; see the notes after the results.", "values": {"filled_shells": {"Re 5d": {"electrons_per_atom": 4.3, "centre_eV": -3.45, "lower_mark_eV": -7.6, "upper_mark_eV": -0.1}, "F 2p": {"electrons_per_atom": 5.6, "centre_eV": -5.3, "lower_mark_eV": -7.3, "upper_mark_eV": -4.1}}, "shares_within_0.3_eV_of_the_valence_band_top_percent": {"Re 5d": 69, "F 2p": 29, "the rest": 2}, "shares_within_0.3_eV_of_the_conduction_band_bottom_percent": {"Re 5d": 82, "F 2p": 16, "the rest": 2}, "shares_of_the_highest_filled_state_percent": {"Re 5d": 67, "F 2p": 32, "the rest": 1}, "shares_of_the_lowest_empty_state_percent": {"Re 5d": 83, "F 2p": 15, "the rest": 2}, "other_spins_edge_below_the_valence_band_top_eV": 3.87, "other_spins_edge_above_the_conduction_band_bottom_eV": 1.62, "top_and_bottom_have_opposite_spins": true}, "structure": {"cell": {"a": 5.15, "c": 13.721}, "sites": [["Mg", "3a", 0, 0, 0], ["Re", "3b", 0, 0, 0.5], ["F", "18f", 0.0021, 0.3847, 0.2496]], "relaxed_in": "r²SCAN", "starting_structure": "a calculated one, made by putting other elements into a structure from the Materials Project or the Crystallography Open Database and relaxing it with the learned potential PET-OMat"}, "ground_state": {"method": "r²SCAN", "program": "our DFT code", "energy_above_hull_meV_per_atom": 0, "magnetic_order": "ferromagnetic", "kind_of_order_is_decided_in_this_method": false}, "notes_on_the_results": {"notes": ["The remaining notes are on the crystal's structure and ground state.", "The magnetic order is undecided, since the lowest states are too close to rank with confidence.", "The gap depends on the order: in r²SCAN and on the same k-points, another state, with opposed spins and no net moment, has a gap that is 0.08 eV wider.", "Without a U, the gap in r²SCAN of a compound with moments on an open d shell can be several times too narrow."]}, "run_times": {"this_property": ["Our DFT code, r²SCAN single point with density of states (8 atoms, 6×6×6 k-mesh, 13×13×13 k-mesh for the density of states, spin-polarised): 13 s on 16 vCPUs (AMD EPYC)."]}}